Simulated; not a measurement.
{"formula": "C14H13NO5", "space_group": "P-1", "property": "electric field gradients and quadrupole couplings", "method": {"name": "r²SCAN+rVV10", "program": "dft", "known_error": "In our tests on 74 crystals, 83 quadrupole couplings of various elements lay typically 10% from the measured ones, and within 25% four times in five, though small ones can be far off."}, "notes": ["The gradients are for atoms at rest. Vzz is the tensor's principal value of largest size. A coupling is the size of eQVzz/h, for the isotope's tabulated quadrupole moment Q (Stone, IAEA, INDC(NDS)-0833, 2021). A site's number counts its element's sites in the structure's order.", "Our tests had no ²H, and no ¹⁴N in a molecule. Where water or a CH₃, NH₃ or NH₄ group turns, a measured coupling is an average, and can be far smaller.", "The remaining notes are on the crystal's structure and ground state.", "In a crystal of molecules, the gap in r²SCAN+rVV10 was typically 35 to 45% narrower than by G₀W₀ in our tests."], "caution": "Some of these results are doubtful; see the notes after them.", "structure": {"cell": {"a": 8.287, "b": 8.736, "c": 9.428, "alpha": 72.32, "beta": 70.32, "gamma": 73.92}, "sites": [["C", "2i", 0.0081, 0.2007, 0.432], ["C", "2i", 0.0901, 0.6322, 0.0846], ["C", "2i", 0.1675, 0.5854, 0.9447], ["C", "2i", 0.1518, 0.5474, 0.213], ["C", "2i", 0.1846, 0.7456, 0.5157], ["C", "2i", 0.2406, 0.984, 0.0125], ["C", "2i", 0.3068, 0.4525, 0.9279], ["C", "2i", 0.2888, 0.4149, 0.1981], ["C", "2i", 0.275, 0.1995, 0.4679], ["C", "2i", 0.3649, 0.3671, 0.0576], ["C", "2i", 0.3564, 0.2716, 0.5488], ["C", "2i", 0.3769, 0.305, 0.315], ["C", "2i", 0.394, 0.8543, 0.0428], ["C", "2i", 0.4725, 0.8038, 0.7778], ["H", "2i", 0.0186, 0.2649, 0.9063], ["H", "2i", 0.1181, 0.6536, 0.8459], ["H", "2i", 0.0947, 0.5845, 0.3219], ["H", "2i", 0.1584, 0.9404, -0.0295], ["H", "2i", 0.2208, 0.6149, 0.5185], ["H", "2i", 0.1692, 0.024, 0.1193], ["H", "2i", 0.246, 0.7739, 0.5875], ["H", "2i", 0.2328, 0.8093, 0.3951], ["H", "2i", 0.2631, 0.3412, 0.6315], ["H", "2i", 0.2881, 0.0865, 0.9214], ["H", "2i", 0.3681, 0.4193, 0.818], ["H", "2i", 0.3098, 0.068, 0.4786], ["H", "2i", 0.4562, 0.186, 0.6004], ["O", "2i", 0.091, 0.2528, 0.5058], ["O", "2i", 0.0882, 0.1197, 0.3373], ["O", "2i", 0.3601, 0.9045, 0.7275], ["O", "2i", 0.4327, 0.3791, 0.4033], ["O", "2i", 0.4382, 0.8232, 0.1607], ["N", "2i", 0.5068, 0.2319, 0.0727]], "relaxed_in": "r²SCAN+rVV10", "starting_structure": "a measured one from the Crystallography Open Database"}, "values": {"sites": {"C1": {"Vzz_1e21_V_per_m2": -4.09, "asymmetry": 0.8}, "C2": {"Vzz_1e21_V_per_m2": 2.63, "asymmetry": 0.14}, "C3": {"Vzz_1e21_V_per_m2": 3.16, "asymmetry": 0.08}, "C4": {"Vzz_1e21_V_per_m2": 3.15, "asymmetry": 0.1}, "C5": {"Vzz_1e21_V_per_m2": 1.25, "asymmetry": 0.46}, "C6": {"Vzz_1e21_V_per_m2": 1.35, "asymmetry": 0.71}, "C7": {"Vzz_1e21_V_per_m2": 2.56, "asymmetry": 0.44}, "C8": {"Vzz_1e21_V_per_m2": 1.79, "asymmetry": 0.6}, "C9": {"Vzz_1e21_V_per_m2": 3.79, "asymmetry": 0.59}, "C10": {"Vzz_1e21_V_per_m2": -3.28, "asymmetry": 0.15}, "C11": {"Vzz_1e21_V_per_m2": 4.03, "asymmetry": 0.37}, "C12": {"Vzz_1e21_V_per_m2": 2.99, "asymmetry": 0.15}, "C13": {"Vzz_1e21_V_per_m2": 3.65, "asymmetry": 0.98}, "C14": {"Vzz_1e21_V_per_m2": 3.61, "asymmetry": 0.82}, "H1": {"Vzz_1e21_V_per_m2": 2.92, "asymmetry": 0.06, "isotope": "2H", "quadrupole_coupling_size_MHz": 0.201, "highest_NQR_line_MHz": 0.154}, "H2": {"Vzz_1e21_V_per_m2": 2.87, "asymmetry": 0.06, "isotope": "2H", "quadrupole_coupling_size_MHz": 0.198, "highest_NQR_line_MHz": 0.152}, "H3": {"Vzz_1e21_V_per_m2": 2.83, "asymmetry": 0.05, "isotope": "2H", "quadrupole_coupling_size_MHz": 0.196, "highest_NQR_line_MHz": 0.149}, "H4": {"Vzz_1e21_V_per_m2": 2.84, "asymmetry": 0.05, "isotope": "2H", "quadrupole_coupling_size_MHz": 0.196, "highest_NQR_line_MHz": 0.15}, "H5": {"Vzz_1e21_V_per_m2": 2.82, "asymmetry": 0.04, "isotope": "2H", "quadrupole_coupling_size_MHz": 0.195, "highest_NQR_line_MHz": 0.148}, "H6": {"Vzz_1e21_V_per_m2": 2.7, "asymmetry": 0.04, "isotope": "2H", "quadrupole_coupling_size_MHz": 0.186, "highest_NQR_line_MHz": 0.142}, "H7": {"Vzz_1e21_V_per_m2": 2.77, "asymmetry": 0.03, "isotope": "2H", "quadrupole_coupling_size_MHz": 0.192, "highest_NQR_line_MHz": 0.145}, "H8": {"Vzz_1e21_V_per_m2": 2.66, "asymmetry": 0.04, "isotope": "2H", "quadrupole_coupling_size_MHz": 0.184, "highest_NQR_line_MHz": 0.14}, "H9": {"Vzz_1e21_V_per_m2": 2.69, "asymmetry": 0.06, "isotope": "2H", "quadrupole_coupling_size_MHz": 0.186, "highest_NQR_line_MHz": 0.142}, "H10": {"Vzz_1e21_V_per_m2": 2.75, "asymmetry": 0.04, "isotope": "2H", "quadrupole_coupling_size_MHz": 0.19, "highest_NQR_line_MHz": 0.145}, "H11": {"Vzz_1e21_V_per_m2": 2.9, "asymmetry": 0.05, "isotope": "2H", "quadrupole_coupling_size_MHz": 0.201, "highest_NQR_line_MHz": 0.153}, "H12": {"Vzz_1e21_V_per_m2": 2.71, "asymmetry": 0.09, "isotope": "2H", "quadrupole_coupling_size_MHz": 0.187, "highest_NQR_line_MHz": 0.145}, "H13": {"Vzz_1e21_V_per_m2": 2.7, "asymmetry": 0.06, "isotope": "2H", "quadrupole_coupling_size_MHz": 0.187, "highest_NQR_line_MHz": 0.143}, "O1": {"Vzz_1e21_V_per_m2": 15.5, "asymmetry": 0.45, "isotope": "17O", "quadrupole_coupling_size_MHz": 9.6, "highest_NQR_line_MHz": 2.78}, "O2": {"Vzz_1e21_V_per_m2": -15.0, "asymmetry": 0.06, "isotope": "17O", "quadrupole_coupling_size_MHz": 9.29, "highest_NQR_line_MHz": 2.78}, "O3": {"Vzz_1e21_V_per_m2": -15.7, "asymmetry": 0.09, "isotope": "17O", "quadrupole_coupling_size_MHz": 9.74, "highest_NQR_line_MHz": 2.92}, "O4": {"Vzz_1e21_V_per_m2": -19.3, "asymmetry": 0.73, "isotope": "17O", "quadrupole_coupling_size_MHz": 11.9, "highest_NQR_line_MHz": 3.3}, "O5": {"Vzz_1e21_V_per_m2": -16.8, "asymmetry": 0.1, "isotope": "17O", "quadrupole_coupling_size_MHz": 10.4, "highest_NQR_line_MHz": 3.12}, "N": {"Vzz_1e21_V_per_m2": -6.47, "asymmetry": 0.11, "Vzz_axis": "at 90° to its shortest bond (to C)", "isotope": "14N", "quadrupole_coupling_size_MHz": 3.2, "highest_NQR_line_MHz": 2.49}}}, "ground_state": {"method": "r²SCAN+rVV10", "program": "dft", "energy_above_hull_meV_per_atom": 245, "magnetic_order": "none"}, "notes_on_the_results": {"notes": ["By Löwdin's projections, N's p orbital along the axis of Vzz holds 1.52 electrons, and the two across it 1.20 each on average. These counts move charge from anions to cations, so they compare only between sites with like neighbours, and to about 0.03 electron. In our tests such counts followed large changes of a gradient, but not always those of about 10%.", "Where the asymmetry is near 1, Vzz's sign and axis say little.", "The remaining notes are on the crystal's structure and ground state.", "The crystal's relaxation moved far from the starting structure.", "Its volume ends 9% smaller and its cell's b ends 10% shorter than in the measured structure from which it began. The calculation leaves out thermal and zero-point expansion."]}, "run_times": {"this_property": ["r²SCAN+rVV10 single point with electric field gradients (66 atoms, 80 k-points): 48 s on 16 vCPUs (Intel Xeon).", "r²SCAN+rVV10 single point (66 atoms, 80 k-points): 69 s on 16 vCPUs (Intel Xeon).", "Together these used 31 vCPU-minutes."]}}